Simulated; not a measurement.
{"material": "amorphous In₈₈Al₆Si₆ oxide", "nominal_atomic_percent": {"Al": 2.37, "In": 34.78, "O": 60.47, "Si": 2.37}, "how_its_cells_were_made": "The learned potential PET-MAD-S 1.6 cooled 6 melts of about 100 atoms (starting temperature 3100 to 3600 K) at 75 to 220 K/ps, with its pressure corrected to DFT's, to 45% of their starting temperature, and then to 300 K in a few ps. VASP, in r²SCAN+rVV10 without spin, then relaxed each glass's atoms and volume at 0 K. Springs kept the hot anions from pairing. So fast a quench leaves more disorder than a real glass has, and the composition may really crystallise or unmix.", "cell": "Number 2 of 6. One cell's values scatter about the glass's.", "atoms_in_the_cell": {"Al": 2, "In": 34, "O": 60, "Si": 3}, "structure": {"method": "A learned potential's quench, last relaxed in r²SCAN+rVV10 by our DFT code.", "cubic_cell_side_angstrom": 10.939, "positions_angstrom": {"Al": [[8.64, 5.57, 2.33], [7.12, 3.7, 4.26]], "In": [[9.1, 8.73, 1.92], [6.24, 6.39, 6.32], [3.3, 9.72, 3.69], [2.86, 1.16, 1.58], [10.45, 10.93, 7.48], [4.63, 0.75, 9.8], [3.95, 7.42, 0.59], [7.25, 0.1, 6.78], [3.96, 9.99, 6.82], [10.33, 4.75, 4.91], [6.46, 8.9, 8.89], [8.6, 0.53, 10.54], [5.3, 3.35, 7.03], [6.0, 9.8, 1.24], [9.12, 2.89, 7.15], [6.78, 6.23, 10.77], [1.99, 9.73, 9.66], [9.53, 8.6, 9.65], [9.37, 8.09, 5.03], [1.08, 7.78, 6.69], [1.71, 1.91, 4.95], [4.32, 4.17, 10.47], [10.17, 2.52, 2.15], [0.64, 6.39, 10.83], [8.59, 3.77, 10.25], [2.33, 2.16, 8.03], [6.32, 2.49, 1.29], [2.49, 4.3, 2.59], [4.9, 1.29, 4.28], [2.83, 4.94, 5.86], [3.61, 6.92, 8.38], [5.3, 6.11, 3.03], [1.77, 7.13, 3.5], [9.24, 5.93, 7.9]], "O": [[8.32, 6.6, 6.17], [3.45, 8.04, 2.48], [0.15, 6.74, 4.94], [9.07, 1.98, 9.15], [0.01, 1.32, 3.75], [3.41, 5.71, 4.05], [8.86, 7.11, 3.16], [2.01, 6.06, 7.32], [4.14, 5.15, 1.51], [4.59, 0.02, 2.5], [5.99, 7.37, 1.41], [7.91, 4.35, 8.29], [10.29, 9.53, 3.49], [1.26, 2.17, 9.74], [3.17, 2.36, 3.34], [4.3, 2.34, 0.59], [3.15, 0.33, 5.22], [1.3, 5.94, 1.89], [3.25, 2.95, 6.3], [6.43, 2.34, 3.33], [5.63, 10.69, 8.04], [5.25, 9.95, 4.95], [2.59, 8.74, 7.82], [9.86, 4.42, 2.85], [4.81, 6.2, 9.94], [4.41, 2.74, 8.84], [9.01, 0.98, 6.4], [5.08, 9.08, 10.44], [4.61, 5.35, 7.25], [10.5, 8.07, 0.52], [3.06, 0.26, 8.36], [3.1, 10.78, 0.06], [5.95, 4.49, 5.3], [7.1, 9.5, 3.0], [10.71, 7.03, 8.85], [7.78, 7.27, 9.21], [8.62, 5.65, 0.58], [10.94, 10.19, 9.35], [10.48, 4.45, 6.99], [6.01, 7.48, 4.48], [2.24, 4.61, 10.35], [5.26, 8.01, 7.38], [10.42, 9.05, 6.58], [1.25, 2.89, 1.29], [1.32, 3.99, 4.51], [7.1, 4.91, 2.92], [0.75, 1.54, 6.79], [8.27, 10.08, 8.61], [10.2, 0.37, 1.5], [6.46, 4.06, 10.81], [8.48, 2.37, 0.94], [10.68, 4.32, 10.54], [7.66, 9.31, 5.54], [2.32, 8.45, 5.02], [8.09, 9.53, 0.32], [6.06, 1.7, 6.02], [6.43, 0.7, 0.07], [8.61, 3.52, 5.13], [1.65, 10.61, 2.61], [2.33, 7.63, 10.23]], "Si": [[0.06, 10.85, 2.86], [1.12, 3.47, 10.64], [6.49, 9.04, 4.43]]}}, "density": {"method": "The volume that VASP's r²SCAN+rVV10 gave after the learned potential's quench.", "known_error": "It was 4% from the measured density (root mean square) in 45 oxide glasses and dense films.", "g_per_cm3": 6.35}, "thermal_conductivity": {"method": "Calculated by the harmonic theory of Allen and Feldman, in r²SCAN+rVV10 without spin, by our plane-wave PAW DFT code. That relaxed the cell's atoms again at its volume, to 0.003 eV/Å, and found its force constants by perturbation theory, at 500 eV and Γ. They were interpolated to 4×4×4 wavevectors, with the long-ranged forces of the Born charges. A mode's diffusivity sums its couplings to the others by the heat flux, and we gave that sum's delta function a Gaussian's standard deviation of 1.1 meV, which is four spacings of the lower half of the modes. The modes have Bose–Einstein statistics, and the structure is frozen at every temperature. Anharmonicity, the long free paths of sound waves, any electrons' heat and a film's interfaces are left out.", "known_error": "It usually reads low, and it failed its check on films. For about 55 bulk oxide glasses at room temperature, it gave a median 0.8 of the measured value, and 0.65 to 1.1 for eight in ten. About a quarter of those were measured as diffusivities, which we multiplied by our own heat capacities. For 19 oxide and nitride films the median was 0.8 too, but that range was 0.5 to 1.6, and it predicted the changes between one laboratory's films no better than assuming none. In–Zn and In–Ga–Zn oxides read 0.45 to 0.75, and no oxide of Hf or Zr could be checked. Other temperatures are nearly unchecked, and the cold values can be much lower still, as Si₃N₄'s was at 100 K.", "at_300_k_w_per_m_k": 0.72, "along_x_y_and_z_at_300_k_w_per_m_k": [0.686, 0.754, 0.718], "by_temperature_w_per_m_k": {"100 K": 0.409, "150 K": 0.534, "200 K": 0.62, "250 K": 0.679, "300 K": 0.72, "400 K": 0.768, "500 K": 0.795, "600 K": 0.81}}, "dielectric_response": {"method": "Perturbation theory in r²SCAN+rVV10 by our DFT code, on a shifted 2×2×2 mesh, with the ions' part from the harmonic modes at Γ. One soft mode can dominate that part in a cell.", "known_error": "These weren't themselves checked against measurements. In 356 oxide cells both constants were a median 2% above those of a method in VASP, whose static constant erred by about 25% against measured oxides. That one was 1.6 to 1.8 times too high for five of nine films with much La or Zr, and only 0.4 to 0.6 of the four highest measured constants, those of Nb₂O₅, SrTa₂O₆, LaLuO₃ and a bismuth borate.", "electronic_dielectric_constant": 4.13, "static_dielectric_constant": 14.0, "mean_born_charges_e": {"Al": 2.74, "In": 3.23, "O": -2.08, "Si": 3.21}}, "notes_on_the_results": {"remarks": ["3 of the 6 melts showed Bragg peaks at first, and ended amorphous only when cooled again, faster."]}, "run_times": ["r²SCAN+rVV10 relaxation, perturbation theory with a field and Allen–Feldman sums in our DFT code (99 atoms): 700 s on 16 vCPUs (AMD EPYC)."]}